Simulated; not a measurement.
{"formula": "Mg2Pt3Zn", "space_group": "Cmmm", "property": "optical response and colour of a metal", "method": {"name": "r²SCAN", "program": "dft", "known_error": "In our tests on 21 metals, its reflectance near 633 nm missed the measured one by 4 percentage points in the median, but by 19 to 28 in copper, TiN and AuAl₂, and in an earlier test by 38 in VN."}, "notes": ["The spectrum is that of independent particles, without local fields or spin–orbit coupling. The free electrons' damping isn't calculated, but taken as 0.1 eV. The transitions between bands are smeared by 0.1 eV, and their lifetimes, which would smooth peaks and dips, are left out.", "A reflectance is a flat surface's at normal incidence, and the colour is that of its mirror reflection in daylight. They and ε are means over polarisations. The film is free-standing and has that mean ε, and the sunlight is AM1.5G. The sphere is far smaller than the wavelength, and a value for a range is a mean over photon energy.", "The lowest plasmon is taken as the first energy at which ε₁ rises through zero with an ε₂ under 2, or under 5 if that zero is sharp. The strongest peak of energy loss can lie far higher. Over 8 eV ε₁ often grazes zero, so the plasmon can be many eV wide, and another zero could have counted. Its energy hasn't been tested against measurement."], "structure": {"cell": {"a": 4.149, "b": 12.446, "c": 6.962}, "sites": [["Mg", "2a", 0, 0, 0], ["Mg", "2d", 0, 0, 0.5], ["Mg", "4i", 0, 0.3334, 0], ["Pt", "4l", 0, 0.5, 0.2553], ["Pt", "8n", 0, 0.1684, 0.2593], ["Zn", "4j", 0, 0.3343, 0.5]], "relaxed_in": "r²SCAN", "starting_structure": "a calculated one from the Alexandria database"}, "values": {"unscreened_plasma_energy_of_free_electrons_eV": 6.87, "least_unscreened_plasma_energy_over_polarisations_eV": 6.24, "polarisation_of_plasmon_and_onset": "along c", "lowest_plasmon_eV": 16.56, "interband_onset_eV": null, "reflectance_percent": {"450 nm": 54, "550 nm": 59, "633 nm": 62, "650 nm": 63}, "permittivity_at_633_nm": {"ε1": -8.2, "ε2": 16}, "interband_ε2": {"0.5 eV": 21, "0.75 eV": 14, "1 eV": 14, "1.25 eV": 19, "1.5 eV": 20, "2 eV": 15, "3 eV": 11, "5 eV": 5.6}, "plasmonic_quality_−ε1/ε2_at_633_nm": 0.51, "colour_CIELAB": {"L*": 81, "a*": 1, "b*": 4, "C*": 4}, "sunlight_absorbed_by_an_opaque_piece_percent": 33, "daylight_through_a_10_nm_film_percent": 29, "width_of_hyperbolic_range_eV": 0.0, "absorption_of_a_small_sphere_in_water_um2_per_um3": {"400 to 700 nm": 19, "700 to 1350 nm": 5.3}, "mean_interband_ε2_from_800_to_2500_nm": 17}, "ground_state": {"method": "r²SCAN", "program": "dft", "energy_above_hull_meV_per_atom": 2, "magnetic_order": "none"}, "notes_on_the_results": {"notes": ["The free electrons' plasma energy is 6.87 eV (6.4 along a, 6.2 along b and 7.9 along c). The plasmon is given for light polarised along c, where the crystal conducts best. That polarisation's ε₁ first rises through zero at 4.68 eV, but with an ε₂ of 5.1 that is too damped to count as a plasmon. The lowest zero that is sharp, or has little loss, is the plasmon at 16.56 eV.", "Up to 8 eV, the mean ε₂ of the transitions between bands has a local peak of 20 at 1.5 eV. For light polarised along c, the ε₂ of the transitions between bands is already over 1 at 0.3 eV, the lowest energy that is looked at, so no onset is given. A clear window, in which it stays under 1 just above the plasmon, is looked for only where the plasmon lies under 5 eV.", "At 633 nm, by axis, ε is −5.3 + 17i along a, −4.9 + 17i along b and −14 + 15i along c. Depending on the polarisation, it reflects 58% along a, 57% along b and 72% along c, a contrast of 15 points.", "The absorption of a small sphere of it in water has no strong, clear peak between 0.5 and 5 eV, but rises to 75 μm² per μm³ by 5 eV. The sphere's plasmon needs ε₁ near −3.5 and a small ε₂.", "From 7.17 eV to 7.98 eV, ε₁ is negative for one polarisation and positive for another, and that is the widest of several such stretches. But to count as hyperbolic it has to be larger in size than ε₂ in both, and no such range is 0.05 eV wide. Within that stretch it comes nearest at 7.68 eV, where ε is −0.23 + 3.2i along a, −0.29 + 3.2i along b and 0.30 + 3.4i along c."]}, "run_times": {"this_property": ["r²SCAN single point with independent-particle optics (12 atoms, 384 k-points, 174 bands, k·p interpolation between the k-points): 3.8 min on 4 vCPUs (AMD EPYC)."]}}